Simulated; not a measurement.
{"formula": "BaSrAuSb", "space_group": "F-43m", "property": "lattice thermal conductivity", "of": {"temperature_K": 300}, "method": {"name": "the phonons' Boltzmann equation with three-phonon, four-phonon and isotope scattering, and wave-like tunnelling between branches, on forces from r²SCAN+rVV10", "program": "The DFT code, phono3py 4.13 and FourPhonon 1.3, with our own scripts for the force constants", "known_error": "In our tests near 300 K, some in PBEsol, crystals that were too anharmonic for this method or had imaginary modes came out at 0.3 to 4 times the measured value."}, "notes": ["Ba and Sr are ordered here on sites with like surroundings, over which a real sample may mix them at random. The conductivity is the ordered model's. Scattering by disorder is left out, so the disordered alloy's may be several times lower, above all where it mixes unlike masses.", "Wavevectors q are in the reciprocal axes of the conventional cell.", "The values leave out spin–orbit coupling.", "The remaining notes are on the crystal's structure and ground state.", "Without spin–orbit coupling, a narrow gap in r²SCAN+rVV10 of a compound of Sb, Te, Hg or Tl can be too wide as well as too narrow."], "caution": "Some of these results are doubtful; see the notes after them.", "values": {"conductivity_W_per_m_K": null}, "structure": {"cell": {"a": 8.028}, "sites": [["Ba", "4a", 0, 0, 0], ["Sr", "4b", 0.5, 0.5, 0.5], ["Au", "4c", 0.25, 0.25, 0.25], ["Sb", "4d", 0.75, 0.75, 0.75]], "relaxed_in": "r²SCAN+rVV10", "starting_structure": "a calculated one from the Alexandria database"}, "ground_state": {"method": "r²SCAN+rVV10", "program": "dft", "energy_above_hull_meV_per_atom": 29, "magnetic_order": "none"}, "notes_on_the_results": {"notes": ["The conductivity isn't settled, since at 300 K the calculated widths of its phonons are on average 9.7% of their frequencies, and we trust this perturbation theory only up to 8%. Without four-phonon scattering, whose calculated rates are unsure once they are so high, the mean width would be 5.1%. The fitted force constants give no imaginary phonon.", "The solution itself came to 0.62 W/(m K), as a mean over directions. That and the figures below may be far off, and count as no values. In our tests, crystals that were too anharmonic mostly came out at 0.4 to 0.9 times their measured conductivities, but CuI at 4 times. The force constants were fitted to the forces in 84 randomly displaced supercells, with Born charges found by perturbation theory with r²SCAN.", "The heat capacity is 1.26 MJ/(m³ K). In displacements as large as classical thermal motion's, the cubic forces are 23% of the harmonic ones. The strongest bonds set that figure, which says little of a loosely held atom. Over all the modes, most of which carry little heat, the phonons' widths are on average 9.7% of their frequencies, and would be 5.1% without four-phonon scattering. Four-phonon collisions make 25% of the scattering of those that carry the heat.", "Half of the heat is carried by phonons below 60 cm⁻¹, and nine tenths below 116, in a spectrum that reaches 136. Half is carried by free paths of over 2.4 nm, in modes that hold 4.3% of the heat capacity. Half is carried by phonons that are faster than 1.3 km/s, and half by those that live longer than 2.1 ps. These medians follow whichever modes still carry the heat, so more scattering can raise them.", "By frequency, in steps of 20 cm⁻¹ from zero, the shares of the heat are 34, 8, 8, 16, 16, 11 and 6%. By branch, counted from the lowest at each wavevector, the first 6 carry 15, 17, 10, 3, 3 and 10%, and the other 6 together 42%.", "These are the 8 modes with the largest shares of the heat on this mesh of 3,375 wavevectors, each with its number of equivalent wavevectors, its frequency, speed and lifetime, and their joint share: branch 2 at q = (1/15, 1/15, 1/15), ×8, 9 cm⁻¹, 1.8 km/s, 76 ps, 6.3%; branch 1 at q = (1/15, 1/15, 1/15), ×8, 9 cm⁻¹, 1.8 km/s, 76 ps, 6.3%; branch 3 at q = (1/15, 1/15, 1/15), ×8, 14 cm⁻¹, 2.7 km/s, 23 ps, 4.5%; branch 2 at q = (2/15, 2/15, 0), ×12, 15 cm⁻¹, 1.6 km/s, 40 ps, 3.4%; branch 3 at q = (2/15, 0, 0), ×6, 17 cm⁻¹, 2.8 km/s, 22 ps, 3.2%; branch 2 at q = (1/5, 1/15, 1/15), ×24, 15 cm⁻¹, 1.6 km/s, 16 ps, 2.3%; branch 1 at q = (1/5, 1/15, 1/15), ×24, 14 cm⁻¹, 1.5 km/s, 16 ps, 2.1%; branch 1 at q = (2/15, 2/15, 0), ×12, 11 cm⁻¹, 1.4 km/s, 19 ps, 1.2%. The modes nearest Γ also stand for the longer waves that the mesh misses, so their shares, and those of the lowest frequencies, depend on the mesh. The four-phonon rates are sampled at random, so the lifetime and share of a mode that is scattered mostly that way can be far off.", "It would be 31% higher without four-phonon scattering, the same with one isotope of each element, and the same by relaxation times. Tunnelling between modes gives 17% of it, or 0.11 W/(m K), which is left out of the shares of the heat above. Our own correction for the longest sound waves, which phono3py's mesh samples poorly, gives 9% of the conductivity. In grains of 100 nm, whose walls scatter every phonon, it is 0.53 W/(m K), or 85% as much. That includes 0.11 W/(m K) of tunnelling, which was calculated again with the walls' scattering added to the modes' widths. Of the heat in those grains, tunnelling aside, half is carried below 75 cm⁻¹ and nine tenths below 118, and the lowest three branches carry 31%. Tunnelling isn't calculated again for the mean values without four-phonon scattering and with one isotope of each element, but is held at 0.11 W/(m K).", "By the fitted force constants, the lowest optical mode at Γ is 44 cm⁻¹, with 64% of its kinetic energy on Au, 14% on Sb, 12% on Ba and 10% on Sr; and the lowest mode of the waves that double the cell, at L, is 32 cm⁻¹, moving the atoms mostly across the wavevector, with 95% of its kinetic energy on Au. Under 40 cm⁻¹ the fit can be off by tens of cm⁻¹, and can hide a weak instability. A mode can be low because its atoms are heavy, so these shares needn't show which atom is held most loosely.", "At 300 K its phonons are strongly damped. Heat then also shifts their frequencies, which is left out, and can change the value by a third or more.", "A separate calculation of its harmonic spectrum, by frozen waves, found no imaginary mode at its own wavevectors."]}, "run_times": {"this_property": ["Drawing of randomly displaced supercells: 1 s on 4 vCPUs (AMD EPYC).", "r²SCAN+rVV10 single point, 44 runs: from 6 s (28 atoms, 2×2×2 k-mesh) to 27 s (32 atoms, 24 k-points) on 16 vCPUs, summing to 8.9 min.", "r²SCAN+rVV10 single point, 44 runs: from 13 s (16 atoms, 2×2×2 k-mesh) to 32 s (28 atoms, 6 k-points) on 4 vCPUs (AMD EPYC), summing to 16 min.", "r²SCAN DFPT permittivity and Born charges with their ground state (4 atoms, 6×6×6 k-mesh, 12×12×12 k-mesh for the density and further k-points of its own for the field's response): 2.0 min on 4 vCPUs (AMD EPYC).", "phono3py and FourPhonon, phonon Boltzmann transport with three-phonon scattering and randomly sampled four-phonon processes, after a fit of force constants to given forces (4 atoms, 3,375 three-phonon q-points): 80 s on 16 vCPUs (AMD EPYC).", "Together these used 3.9 vCPU-hours."]}}